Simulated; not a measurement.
{"formula": "Ti3NiRh2", "space_group": "P4/mmm", "property": "relaxed structure and formation energy", "method": {"name": "r²SCAN", "program": "dft", "known_error": "On alloys and other crystals with few anions or none in our tests, it missed measured formation enthalpies by 0.05 eV per atom and volumes by 1.5% on average. Its competing phases and elements may have used any of our builds. Put on one zero, their energies agreed within 0.13 meV per atom in nine of ten, but about one magnetic run in fifty ended in another state."}, "notes": ["A learned potential took the relaxation's first steps, and DFT finished it. No distortion of lower symmetry was looked for, except any that an order of spins or orbitals brings, so the crystal may be unstable against one.", "The hull is built from a list of measured and predicted phases of these elements, in the same method. Most of those were relaxed by a learned potential and then loosely by DFT, which in a few left the potential's cell as it was.", "In our tests the cohesive energies of 22 transition metals missed by 0.4 eV per atom on average, and a compound carries its elements' errors in proportion.", "The states at the Fermi level are averaged over about 0.1 eV.", "A label such as Ti1 counts that element's sites, in the structure's order.", "The formation energy is relative to ω-Ti (lower in r²SCAN than its usual form), ferromagnetic fcc Ni and fcc Rh.", "Our list of phases has no other structure of this formula, so none was compared."], "structure": {"cell": {"a": 2.981, "c": 9.63}, "sites": [["Ti", "1a", 0, 0, 0], ["Ti", "2g", 0, 0, 0.3433], ["Ni", "1d", 0.5, 0.5, 0.5], ["Rh", "2h", 0.5, 0.5, 0.1715]], "relaxed_in": "r²SCAN", "before_relaxation": {"source": "a calculated one from the Alexandria database", "space_group": "P4/mmm", "cell": {"a": 3.02, "c": 9.591}, "sites": [["Ti", "1a", 0, 0, 0], ["Ti", "2g", 0, 0, 0.3438], ["Ni", "1d", 0.5, 0.5, 0.5], ["Rh", "2h", 0.5, 0.5, 0.171]]}}, "values": {"formation_energy_eV_per_atom": -0.637, "energy_above_hull_meV_per_atom": 50, "cohesive_energy_eV_per_atom": 5.57, "band_gap_eV": 0.0, "states_at_fermi_level_per_eV_per_atom": 1.16, "unenhanced_sommerfeld_coefficient_mJ_per_K2_per_mol_of_atoms": 2.72, "density_g_per_cm3": 7.92, "volume_Å3_per_atom": 14.27, "magnetic_order": "none", "list_of_orders": [{"order": "spins opposed in all of the Ti1–Ti2 pairs at 3.32 Å (0.3 μB on Ti and 0.3 μB on Ni)", "energy_meV_per_magnetic_atom": -0.9}, {"order": "no moments", "energy_meV_per_magnetic_atom": 0}], "dimensions_of_bonding": 3, "is_polar": false, "nearest_neighbours_Å": {"Ti–Ni": 2.59, "Ti–Rh": 2.68}, "neighbours": {"Ti1": "8 Rh at 2.68 Å and 6 Ti (4 at 2.98 and 2 at 3.31 Å)", "Ti2": "4 Ni at 2.59 Å, 4 Rh at 2.68 Å and 6 Ti (4 at 2.98, 1 at 3.02 and 1 at 3.31 Å)", "Ni": "8 Ti at 2.59 Å and 4 Ni at 2.98 Å", "Rh": "8 Ti at 2.68 Å and 4 Rh at 2.98 Å"}, "shortest_distances_of_other_pairs_Å": {"Ni–Rh": 3.16}, "lowest_mixture_of_other_formulas": [{"formula": "TiRh", "space_group": "Cmcm", "share_of_atoms": 0.444, "formation_energy_eV_per_atom": -0.814, "structure_is_by_analogy": true}, {"formula": "Ti2Rh", "space_group": "I4/mmm", "share_of_atoms": 0.333, "formation_energy_eV_per_atom": -0.667, "structure_is_from": "the Materials Project"}, {"formula": "TiNi3", "space_group": "P6_3/mmc", "share_of_atoms": 0.222, "formation_energy_eV_per_atom": -0.465, "structure_is_from": "the Materials Project"}], "energy_above_that_mixture_meV_per_atom": 50}, "notes_on_the_results": {"notes": ["This is the lowest state found from ten collinear starts. The list's distances and energies, per Ti or Ni atom, are from rougher runs with fewer k-points, on the structure relaxed from parallel spins. With the two compared states relaxed and with the full k-points, the lowest of them loses its moments."]}, "run_times": {"relaxation_and_ground_state": ["The learned potential PET-OMat, first guess at the structure, which DFT may not use (6 atoms): 6 s on 4 vCPUs (AMD EPYC).", "r²SCAN single point (6 atoms, 128 k-points, spin-polarised): 2.1 min on 4 vCPUs (Intel Xeon).", "r²SCAN relaxation, 3 runs (6 atoms): from 13 s (1,014 k-points, 5 steps) to 49 s (486 k-points, spin-polarised, 8 steps) on 16 vCPUs (Intel Xeon), summing to 77 s.", "r²SCAN single point, 24 runs: from 8 s (6 atoms, 432 k-points, light settings) to 80 s (6 atoms, 1,014 k-points, spin-polarised) on 4 vCPUs (Intel Xeon), summing to 12 min.", "r²SCAN single point with band energies (6 atoms, 484 k-points, bands at 247 k-points): 28 s on 4 vCPUs (Intel Xeon).", "Together these used 78 vCPU-minutes."]}}